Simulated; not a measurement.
{"formula": "Sr3CrAs3", "space_group": "Cmce", "property": "Bader charges", "method": {"name": "r²SCAN+rVV10, with Bader's analysis of the density", "program": "our DFT code", "known_error": "In our tests on over 100 crystals, our DFT code's and VASP's mean charges of an element differed by 0.01 e in the median, and by about 0.3 e at most, in perchlorates, where our DFT code's match a calculation with all the electrons."}, "notes": ["Sites are numbered by element in the order of the structure's list, and are given only where an element's atoms differ by 0.05 e or more.", "A Bader charge is not an oxidation state: in a salt it's usually smaller, and in an alloy it also counts how the atoms share the space.", "Our own script averages the atoms' charges, and gives any maximum of the density on a bond between two like atoms of a non-metal or metalloid to those atoms.", "The remaining notes are on the crystal's structure and ground state.", "r²SCAN puts the magnetic metals Cr, Fe and Co too low in energy beside many of their compounds, so one that has been made can seem unstable, most of all where that element is among its competing phases.", "r²SCAN+rVV10 can choose the wrong magnetic order, or give one to a crystal that really has none."], "caution": "The crystal's structure or ground state is in some doubt; see the notes after the results.", "values": {"mean_charges_e": {"Sr": 1.42, "Cr": 0.81, "As": -1.69}, "charges_of_unlike_sites_e": {"As1": -1.57, "As2": -1.75}, "mean_basin_volumes_Å3": {"Sr": 20.9, "Cr": 13.3, "As": 41.0}}, "structure": {"cell": {"a": 19.186, "b": 6.554, "c": 12.666}, "sites": [["Sr", "8f", 0, 0.1693, 0.1557], ["Sr", "16g", 0.1773, 0.1889, 0.869], ["Cr", "8d", 0.4192, 0, 0], ["As", "8f", 0, 0.2144, 0.4001], ["As", "16g", 0.158, 0.1976, 0.6187]], "relaxed_in": "r²SCAN+rVV10", "starting_structure": "a calculated one from the Alexandria database"}, "ground_state": {"method": "r²SCAN+rVV10", "program": "our DFT code", "energy_above_hull_meV_per_atom": 28, "magnetic_order": "ferromagnetic"}, "notes_on_the_results": {"notes": ["The remaining notes are on the crystal's structure and ground state.", "Calculated moments can open a gap as narrow as this crystal's in one that is really a metal, as r²SCAN's do in TaSe₂, though a real gap may also be wider."]}, "run_times": {"this_property": ["Our DFT code, r²SCAN+rVV10 single point with Bader charges (28 atoms, 48 k-points, spin-polarised): 1.9 min on 16 vCPUs (Intel Xeon)."]}}